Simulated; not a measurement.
{"formula": "Zr2IrAu", "space_group": "P4/mmm", "property": "Mössbauer parameters", "of": {"nucleus": "193Ir"}, "method": {"name": "r²SCAN", "program": "dft", "known_error": "These runs use the DFT code's usual PAW data, as the ground state did."}, "notes": ["The hyperfine field rests on the calculated magnetic order, leaves out its orbital and dipolar parts, which can be as large, and isn't given as a value. It has hardly been tested at this nucleus, and may be several times off.", "Spin–orbit coupling is left out, which can move the gradients at and beside Ir and Au. In our tests it moved some heavy elements' by next to nothing, and Bi's in Bi₂Se₃ by over half.", "The gradients are those of the magnetic state, whose order, uneven filling of the orbitals or slight distortion can give a site a gradient or an asymmetry that the structure's symmetry forbids.", "The remaining notes are on the crystal's structure and ground state.", "The crystal lies 101 meV per atom above another structure of this formula, one from Alexandria in space group Amm2."], "caution": "The crystal's structure or ground state is in some doubt; see the notes after the results.", "structure": {"cell": {"a": 3.098, "c": 7.759}, "sites": [["Zr", "2g", 0, 0, 0.2334], ["Ir", "1c", 0.5, 0.5, 0], ["Au", "1d", 0.5, 0.5, 0.5]], "relaxed_in": "r²SCAN", "starting_structure": "a calculated one from the Alexandria database"}, "values": {"sites": {"Ir": {"isomer_shift_mm_per_s": 1.31, "quadrupole_splitting_mm_per_s": -0.64, "Vzz_1e21_V_per_m2": -4.16, "asymmetry": 0, "Vzz_axis": "along c", "contact_hyperfine_field_T": null}}}, "ground_state": {"method": "r²SCAN", "program": "dft", "energy_above_hull_meV_per_atom": 101, "magnetic_order": "ferromagnetic", "kind_of_order_is_decided_in_this_method": false}, "notes_on_the_results": {"notes": ["The parameters are for atoms at rest. Velocities are for the γ ray of 73 keV. The splitting has the sign of eQVzz, for the ground level's tabulated quadrupole moment Q of +751 mb (Stone, IAEA, INDC(NDS)-0833, 2021).", "At Ir the calculation gives a contact hyperfine field of −3.1 T, counted as positive along the crystal's net spin moment.", "By Löwdin's projections in the DFT code, Ir's d orbitals hold 7.96 electrons, and dxy + dx²−y² − (dxz + dyz)/2 − dz² is +0.01, with z along the axis of Vzz. These counts move charge from anions to cations, so they compare only between sites with like neighbours, and to about 0.03 electron. A positive imbalance makes Vzz more positive, but uneven p orbitals, which aren't counted, often outweigh it.", "The isomer shift is against Ir metal, from the density at the nucleus by a straight line that is fitted to the measured shifts of 7 sites. So few sites make the known error itself unsure, and five of them are complex ions, which we calculated in salts of our own choice.", "The remaining notes are on the crystal's structure and ground state.", "The crystal's relaxation began in space group Pmmm with 4 atoms in the primitive cell, and ended within 0.03 Å of the higher symmetry of space group P4/mmm.", "The magnetic order is undecided, since the lowest states are too close to rank with confidence. DFT often gives a metal weak moments that the real one lacks, so this one's may not be real."]}, "run_times": {"this_property": ["r²SCAN single point with electric field gradients (4 atoms, 12,960 k-points, spin-polarised): 3.1 min on 16 vCPUs (Intel Xeon).", "r²SCAN single point with electric field gradients on a coarser k-mesh as a check (4 atoms, 5,054 k-points, spin-polarised): 3.1 min on 16 vCPUs (Intel Xeon).", "r²SCAN single point (4 atoms, 2,700 k-points, spin-polarised): 69 s on 16 vCPUs (Intel Xeon).", "Together these used 2.0 vCPU-hours."]}}